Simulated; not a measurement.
{"formula": "CaNi2Ga2", "space_group": "P4/nmm", "property": "orbital make-up of the electronic states", "method": {"name": "r²SCAN, with Löwdin's projections of the states", "program": "our DFT code", "known_error": "In our tests on 61 crystals, our DFT code and VASP agreed within 0.05 eV on a centre and 1 point on a share nine times in ten, but another choice of orbitals often changes a share by 10 to 60% of itself, and typically moves a centre by 0.1 eV, or by 0.3 for an early metal's d and 0.7 for a metal's p."}, "notes": ["Our DFT code projects the states on free atoms' orbitals, made orthogonal by Löwdin's method, and our own script averages over energy, so counts and shares are approximate.", "A shell's centre is the mean energy of the middle 80% of its filled states, over all its element's atoms, and its marks are the means around their 10% and 90% points. Its count includes its share of the bonds, so a formally empty shell has one too.", "Energies are from the Fermi level, and states are counted down to −12 eV, or −17 for Ga 4s and Ga 4p. A shell may have gaps between its marks, so its centre is a mean and needn't be a level. Weight in a distant band can pull a mark far out, and the centre too.", "Densities of states are of both spins, and are converged to about 5%, except beside narrow peaks and in dips. Those at the Fermi level are averaged over about 0.1 eV, so beside a steep edge they take in its tail.", "The rest of the states lies in shells that aren't named, such as most elements' outer s, or in no orbital, as between the atoms. Most metals' empty p shells aren't projected on, so their neighbours' counts and shares take in part of that weight.", "The empty d shell of Ca is projected on for the shares, and not for the counts.", "The d shell of Ca is wide enough to take in part of the neighbours' states, so its weight at the Fermi level can be too high."], "structure": {"origin_choice": 2, "cell": {"a": 4.153, "c": 9.519}, "sites": [["Ca", "2c", 0.25, 0.25, 0.2439], ["Ni", "2a", 0.75, 0.25, 0], ["Ni", "2c", 0.25, 0.25, 0.6289], ["Ga", "2b", 0.75, 0.25, 0.5], ["Ga", "2c", 0.25, 0.25, 0.8781]], "relaxed_in": "r²SCAN", "starting_structure": "a calculated one from the Alexandria database"}, "values": {"filled_shells": {"Ni 3d": {"electrons_per_atom": 8.9, "centre_eV": -1.87, "lower_mark_eV": -3.0, "upper_mark_eV": -1.1}, "Ga 4s": {"electrons_per_atom": 1.4, "centre_eV": -6.65, "lower_mark_eV": -8.8, "upper_mark_eV": -2.6}, "Ga 4p": {"electrons_per_atom": 2.6, "centre_eV": -2.86, "lower_mark_eV": -6.2, "upper_mark_eV": -0.6}}, "states_at_the_fermi_level_per_eV_per_atom": 0.6, "mean_states_per_eV_per_atom_in_ranges_from_the_fermi_level": {"−1.5 to 0 eV": 0.76, "−0.3 to 0 eV": 0.61, "0 to 0.3 eV": 0.57, "0 to 1.5 eV": 0.46}, "shares_at_the_fermi_level_percent": {"Ni 3d": 45, "Ga 4p": 31, "Ca 3d": 12, "Ga 4s": 4, "the rest": 8}, "states_at_the_fermi_level_per_eV_per_atom_of_its_element": {"Ca 3d": 0.36, "Ni 3d": 0.67, "Ga 4s": 0.066, "Ga 4p": 0.46}}, "ground_state": {"method": "r²SCAN", "program": "our DFT code", "energy_above_hull_meV_per_atom": 50, "magnetic_order": "none"}, "notes_on_the_results": {"notes": ["Within 1.5 eV of the Fermi level the density of states, per eV and atom and averaged over about 0.1 eV, is highest (3.30) at the lower end of that range. Within 1.5 eV of the Fermi level it is lowest (0.34) at +1.40 eV."]}, "run_times": {"this_property": ["Our DFT code, r²SCAN single point with density of states, 2 runs (10 atoms, 324 k-points, 1,792-point k-mesh for the density of states): 19 s each on 16 vCPUs (AMD EPYC).", "Of these, the runs added for the analysis of the shells (methods run: r²SCAN) used 5.1 vCPU-minutes.", "Of these, the runs added for the analysis of the Fermi level (methods run: r²SCAN) used 5.1 vCPU-minutes.", "A calculation may also rest on runs that weren't added for it."]}}